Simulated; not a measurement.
{"title": "A matched pair for the selective deposition of HfO₂: Hf(NMe₂)₄, with ethanedithiol as the inhibitor, on Ru(0001) and on HfO₂", "precursor": "Hf(NMe₂)₄ [tetrakis(dimethylamido)hafnium]", "inhibitor": "ethanedithiol [1,2-ethanedithiol]", "series": ["Selective deposition: Hf(NMe₂)₄ [tetrakis(dimethylamido)hafnium], after each inhibitor, on two surfaces. The first is bare Ru(0001), and the second is amorphous HfO₂ with 6.7 OH per nm²"], "method": "Plane-wave PAW DFT, on periodic slabs. Learned potentials quenched any glass and proposed the poses and paths, and r²SCAN+rVV10 refined the lowest, so it gives the structures, bond lengths and charges. The other functionals' energies are single points on those structures, with hybrids only where the slab has a gap. A lower pose or path may exist, and only a few sorts of first reaction were searched. On a layer those were up to three sorts at what is left of the surface, and one attack on the inhibitor.", "known_errors": "Such calculations failed our test of whether they predict a measured selectivity. A kinetic rule, which we fixed beforehand, turned their energies into a call of growth on one surface, on the other, or with no selectivity. It was right for 22 of 50 published cases (44%), where always saying “no selectivity” is right for 25. Of the 25 selective cases it got 6 and had 3 backwards, and it called 9 of the other 25 selective. Where all the functionals agreed it was right for 19 of 38. On 24 further cases it got 11, as does that same guess. This tests the slabs, the energies and that rule together, and says nothing of any one energy's accuracy. The simpler comparisons of rates that are given here weren't tested themselves, and neither they nor the methods' agreement should be read as a forecast of whether or where a film grows. Each surface is one small, ideal patch, which is taken to stay as it is. A rate is that of the most reactive site that was found, however scarce, so a face with few such sites can seem as reactive as one with many. Steps, grain boundaries, dirt, later reactions, the precursor's decomposition in the gas and the growth of nuclei are left out, so a ratio of first steps' rates isn't a film's selectivity. This method's transition states missed our check against measurements: r²SCAN+rVV10 put 18 of 19, mostly of small molecules on silicon and metals, lower against the gas than experiments do, and was off by 0.38 eV on average (76% of their mean size, or 3.7 decades in a rate at 250 °C), and rev-vdW-DF2 by 0.30 eV (59%). A second check judged r²SCAN+rVV10's mean errors by pass marks that we fixed beforehand. Its measurements are mostly of small molecules, and its desorptions mostly of weakly bound ones, near 200 K. The 55 free-energy barriers to desorption from metals were 22% off, mostly too high, which passes, but is no better than guessing one value for all (rev-vdW-DF2 was 30% off, mostly too low, and misses). Without Au and Ag r²SCAN+rVV10's error is 32%, which would miss. The 31 on bare oxides and graphite were 18% off, which passes (rev-vdW-DF2 was 29% off, and misses). The 20 prefactors of desorption were 1.5 decades off, mostly too high, which only just passes, but is no better than guessing one value for all. The 16 free-energy barriers to a first reaction on metals were 26% off, mostly too low, which misses (rev-vdW-DF2 was 26% off, mostly too low, and misses). The 14 free-energy barriers to a layer's decomposition on metals were 51% off, mostly too high, which misses, and is no better than guessing one value for all (rev-vdW-DF2 was 50% off, and misses). The worst was four times too high, in a perfect layer that left its fragments no free site, and 3 more layers gave no value. The 10 chances that a precursor reacts at a collision were 4.2 decades off, too high in 8, which misses, and is no better than guessing one value for all (rev-vdW-DF2 was 4.0 decades off, too high in 8, and misses). About half of those references are our estimates from the dose that saturates a face, whereas the calculation is for its best site. The 12 chances that H₂ or CH₄ reacts at a collision with a metal were 1.6 decades off, too high in 12, which passes (rev-vdW-DF2 was 1.0 decades off, too high in 10, and passes). The 43 full layers' densities were 27% off, which misses. On metals the outcome was right for 42 of 43 molecules that react on heating, and 18 of 27 that leave whole, which misses. Another 5 of its slowest cases hadn't ended. No rate was checked for a precursor of Mo, Ru or Hf, on a native oxide, or for any precursor on a layer.", "definitions": "Energies are electronic ones, in eV, with no zero-point term. A binding energy, a top and a reaction energy count from the surface and the molecule apart, and are negative where they lie lower. A reaction's top is its highest saddle, or what stands in for one, and its products may lie higher still. Its barrier is that top above the whole molecule's bound state, as it's given. No barrier was searched between that state and the gas or a path's start, so the desorption barrier is taken as the binding's size. A reaction's values are those of the site where its path was followed, and its product may lie lower at another. A table of the fastest reaction's rates takes each method's own fastest at each temperature. But on a layer each reaction's way in from the gas was followed too, and gives the top where it's the harder step. A layer's loss counts from the intact layer, with any co-reactant apart. It's that of one of the better-held molecules, so a weaker one may go sooner, and the last ones later. A method that has no value for it is given r²SCAN+rVV10's in the fates. Those and the uptakes are a freshly dosed layer's, before any co-reactant. A star marks what is bound to the surface, and ·H a molecule or ligand that has taken up a hydrogen.", "rates": {"about": "Rates are by transition-state theory, from each named method's energies on r²SCAN+rVV10's structures, with a value for each temperature. The spread is the range of the methods' logarithms. rev-vdW-DF2 and optB88-vdW are close kin, so their agreement shows little. Gases are ideal, with their translation, rigid rotation, symmetry number and spin. Calculated vibrations are r²SCAN+rVV10's harmonic ones, of the whole molecule and of the surface's light atoms that it engages. A small imaginary one counts as real, and any under 50 cm⁻¹ is raised to that. Estimated vibrations come from a rule of ours, which turns a gas's rigid motions into soft vibrations and is fitted to calculated ones, so their prefactors are only typical ones. On 919 calculated states, most of them outside that fit, it misses the free energy's thermal part by 12% on average (about 13-fold in a rate at 280 °C), and by far more with bulky ligands, so it's shifted to match a like calculated state where there is one. For a bulky precursor that is bonded or reacting on an insulator's layer, that shift instead comes from fits of ours to how tightly its structure is held, made on about 4,000 calculated states. With each face left out in turn, they miss those states' thermal part by 5% on average (about threefold in a rate at 250 °C). They're less sure in the most crowded states, and at a top that is no saddle. On a conductor's layer the same fits are used, and are less sure, since they were made on insulators. They're corrected there by half of their mean miss on the clean face, for that precursor or else for others. Every site is taken to cover 0.2 nm², to match the calculated one, to ignore its neighbours and to trap each molecule that strikes it while it's empty. Desorption follows from that by detailed balance. “At once” marks a constant over kT/h, about 10¹³ s⁻¹, where this theory fails and no spread is given. A reaction's rate is how fast an unreacted site is converted for good, if that were its only reaction. A product can fall back until its by-product leaves, or until a further step uses it up, which is assumed to take a second. Only the time that a site spends unreacted is counted, so a rate can exceed that step's. A reaction with no barrier, whose product lies below the bound molecule, is taken straight from the gas, with no wait as that molecule, so its rate is an upper limit. A layer's group that leaves as a molecule counts as lost only once it's in the gas. An H atom that splits off an arriving molecule on a metal is assumed not to return. The rate includes the wait for a molecule, so it can't exceed the collisions, and methods that all reach that limit may still differ on the barrier. Tunnelling, other conformers and a weakly bound molecule's free gliding are left out, so the spread isn't the whole error. These are single steps on an ideal face, and not rates of growth.", "celsius": [150, 250, 350], "pressures_Pa": {"precursor": 10, "inhibitor": 100}}, "surfaces": {"Ru(0001)": {"is": "bare Ru(0001)", "work_function_eV": {"r²SCAN+rVV10": 5.15}}, "HfO₂": {"is": "amorphous HfO₂ with 6.7 OH per nm²", "note": "This is one patch of 1.2 nm² of one glass, whose sites differ from each other and from other patches'.", "slab's_band_edges_from_the_vacuum_eV": {"r²SCAN+rVV10": {"highest_filled": -5.69, "lowest_empty": -1.4}, "HSE06-D3(BJ)": {"highest_filled": -6.39, "lowest_empty": -1.07}}}}, "precursor_on_the_clean_surfaces": {"Ru(0001)": {"cell": "1.01 nm², 64 atoms before the gas, 3×3 k-points and 510 eV", "doubts": ["Some of these results are doubtful; see the notes after them."], "whole_molecule": {"held_by": "3 bonds between its Hf and the face's Ru and 3 bonds between its N and the face's Ru", "shortest_distances_Å": {"its Hf to the face's Ru": 2.85, "its N to the face's Ru": 2.22}, "its_most_stretched_bond": "Hf–N, by 5%", "bader_charge_of_the_bound_molecule_e": 0.01, "binding_energy_eV": {"r²SCAN+rVV10": -4.0, "rev-vdW-DF2": -3.24, "optB88-vdW": -3.21, "spread": "0.79 eV (20%)"}, "vibrations": "calculated", "desorption": {"log10_rate_constant_per_second": {"r²SCAN+rVV10": [-23.9, -14.8, -8.6], "rev-vdW-DF2": [-14.8, -7.4, -2.5], "optB88-vdW": [-14.5, -7.2, -2.3], "spread": [9.4, 7.6, 6.3]}}}, "fastest_reaction_by_r²SCAN+rVV10_at_250_C": {"equation": "Hf(NMe₂)₄ → C₈H₂₃HfN₄* + H*, by C–H scission", "doubts": ["Some of these results are doubtful; see the notes after them."], "sort": "scission of one of its C–H bonds", "lengths_at_its_top_Å": {"C–H, parting": 1.52}, "reaction_energy_eV": {"r²SCAN+rVV10": -4.51, "rev-vdW-DF2": -3.7, "optB88-vdW": -3.55, "spread": "0.96 eV (21%)"}, "vibrations": "calculated", "notes_on_the_results": {"doubts": ["On its path the molecule comes near its periodic image, so the values include that contact."]}}, "other_reactions": [{"equation": "Hf(NMe₂)₄ → Hf(NMe₂)₃* + NMe₂*", "doubts": ["Some of these results are doubtful; see the notes after them."], "r²SCAN+rVV10": {"reaction_energy_eV": -3.94}, "notes_on_the_results": {"doubts": ["At 250 °C its product mostly falls back.", "On its path the molecule comes near its periodic image, so the values include that contact."]}}], "notes_on_the_results": {"doubts": ["The bound molecule comes within 2.8 Å of its periodic image, so its energy includes that contact."]}}, "HfO₂": {"cell": "1.19 nm², 105 atoms before the gas, 1×1 k-points and 540 eV", "doubts": ["Some of these results are doubtful; see the notes after them."], "whole_molecule": {"held_by": "1 bond between its Hf and the face's O, 1 bond between its N and the face's Hf and 1 hydrogen bond between its N and the face's H", "shortest_distances_Å": {"its Hf to the face's O": 2.13, "its N to the face's Hf": 2.33, "its N to the face's H": 1.88}, "its_most_stretched_bond": "Hf–N, by 11%", "bader_charge_of_the_bound_molecule_e": 0.07, "binding_energy_eV": {"r²SCAN+rVV10": -2.19, "rev-vdW-DF2": -1.83, "optB88-vdW": -2.14, "HSE06-D3(BJ)": -2.18, "ωB97M-V": -2.24, "spread": "0.41 eV (19%)"}, "vibrations": "calculated", "desorption": {"log10_rate_constant_per_second": {"r²SCAN+rVV10": [-2.5, 2.2, 5.5], "rev-vdW-DF2": [1.7, 5.7, 8.3], "optB88-vdW": [-1.9, 2.7, 5.9], "HSE06-D3(BJ)": [-2.4, 2.3, 5.5], "ωB97M-V": [-3.2, 1.7, 5.0], "spread": [4.0, 3.3]}}}, "fastest_reaction_by_r²SCAN+rVV10_at_250_C": {"equation": "O–H* + Hf(NMe₂)₄ → O–Hf(NMe₂)₃* + HNMe₂", "doubts": ["Some of these results are doubtful; see the notes after them."], "sort": "exchange of its NMe₂ with the face's O–H", "lengths_at_its_top_Å": {"O–H, parting": 1.1, "H–N, forming": 1.5, "Hf–O, forming": 2.56}, "desorption_barrier_of_the_by_product_eV": {"r²SCAN+rVV10": 1.08, "rev-vdW-DF2": 0.94, "optB88-vdW": 1.08, "HSE06-D3(BJ)": 0.92, "ωB97M-V": 1.17, "spread": "0.25 eV (23%)"}, "vibrations": "calculated and estimated", "notes_on_the_results": {"doubts": ["Another proposed path, which might be lower, came to nothing in DFT."]}}, "other_reactions": [{"equation": "Hf(NMe₂)₄ → HfC₈H₂₄N₄(H)*, with what it took from the face in brackets", "no_result": "DFT followed it, but its top, its product or its rate was unsound, so its values are left out. As calculated it wasn't clearly faster than those that are given, though it might be."}, {"equation": "Hf(NMe₂)₄ → Hf(NMe₂)₃* + NMe₂*", "no_result": "DFT followed it, but its top, its product or its rate was unsound, so its values are left out. As calculated it wasn't clearly faster than those that are given, though it might be."}], "notes_on_the_results": {"doubts": ["The face has rearranged under the bound molecule, in that 1 of its Hf–O bonds parted. The binding includes that, and no barrier to it was searched for."]}}}, "inhibitor_on_the_clean_surfaces": {"Ru(0001)": {"cell": "1.01 nm², 64 atoms before the gas, 3×3 k-points and 510 eV", "whole_molecule": {"held_by": "4 bonds between its S and the face's Ru", "shortest_distances_Å": {"its S to the face's Ru": 2.27}, "its_most_stretched_bond": "C–S, by 4%", "bader_charge_of_the_bound_molecule_e": -0.1, "binding_energy_eV": {"r²SCAN+rVV10": -2.97, "rev-vdW-DF2": -2.58, "optB88-vdW": -2.36, "spread": "0.61 eV (21%)"}, "vibrations": "calculated", "desorption": {"log10_prefactor_per_second_at_250_C": 19.2, "log10_rate_constant_per_second": {"r²SCAN+rVV10": [-15.3, -8.7, -4.3], "rev-vdW-DF2": [-10.7, -5.0, -1.1], "optB88-vdW": [-8.1, -2.9, 0.7], "spread": [7.2, 5.8, 5.0]}}}, "fastest_reaction_by_r²SCAN+rVV10_at_250_C": {"equation": "ethanedithiol → C₂H₅S₂* + H*, by S–H scission", "doubts": ["Some of these results are doubtful; see the notes after them."], "sort": "scission of its S–H bond", "bader_charge_of_the_gas's_atoms_at_its_end_e": -0.63, "reaction_energy_eV": {"rev-vdW-DF2": -3.91, "optB88-vdW": -3.63}, "vibrations": "calculated", "notes_on_the_results": {"doubts": ["No barrier was found on the path to its product, so its rate is an upper limit.", "Its reaction energy is that of a lower form of the product, to which no way was calculated."]}}, "other_reactions": [{"equation": "ethanedithiol → C₂H₅S₂* + H*, by C–H scission", "doubts": ["Some of these results are doubtful; see the notes after them."], "r²SCAN+rVV10": {"reaction_energy_eV": -3.56}, "notes_on_the_results": {"doubts": ["Its reaction energy is that of a lower form of the product, to which no way was calculated."]}}]}, "HfO₂": {"cell": "1.19 nm², 105 atoms before the gas, 1×1 k-points and 540 eV", "whole_molecule": {"held_by": "1 bond between its S and the face's Hf, 1 hydrogen bond between its S and the face's H and 1 hydrogen bond between its H and the face's O", "shortest_distances_Å": {"its S to the face's Hf": 2.93, "its S to the face's H": 2.33, "its H to the face's O": 2.0}, "bader_charge_of_the_bound_molecule_e": 0.05, "binding_energy_eV": {"r²SCAN+rVV10": -1.2, "rev-vdW-DF2": -1.08, "optB88-vdW": -1.27, "HSE06-D3(BJ)": -1.38, "ωB97M-V": -1.21, "spread": "0.30 eV (25%)"}, "vibrations": "calculated", "desorption": {"log10_prefactor_per_second_at_250_C": 17.3, "log10_rate_constant_per_second": {"r²SCAN+rVV10": [6.9, 8.5], "rev-vdW-DF2": [5.8, 8.0, 9.5], "optB88-vdW": [3.5, 6.1, 7.9], "HSE06-D3(BJ)": [2.2, 5.1, 7.0], "ωB97M-V": [4.2, 6.8, 8.4]}}}, "fastest_reaction_by_r²SCAN+rVV10_at_250_C": {"equation": "OH* + ethanedithiol → C₂H₅S₂* + H₂O", "sort": "condensation of its S–H with the face's O–H group", "lengths_at_its_top_Å": {"S–H, parting": 1.6, "H–O, forming": 1.26, "Hf–S, forming": 2.77}, "reaction_energy_with_the_by_product_in_the_gas_eV": {"r²SCAN+rVV10": -0.25, "rev-vdW-DF2": -0.18, "optB88-vdW": -0.25, "HSE06-D3(BJ)": -0.46, "ωB97M-V": -0.25, "spread": "0.28 eV (112%)"}, "vibrations": "calculated", "log10_prefactor_per_second_at_250_C": 12.5, "notes_on_the_results": {"doubts": ["A path with a saddle 0.20 eV lower was passed over, for its poorer product or its other stages."]}}, "other_reactions": [{"equation": "ethanedithiol → C₂H₅S₂* + H*, by S–H scission", "r²SCAN+rVV10": {"reaction_energy_eV": -0.93}, "notes_on_the_results": {"doubts": ["At 250 °C its product mostly falls back."]}}]}}, "inhibitor_layers": {"Ru(0001)": {"form": "a layer of C₂H₅S₂ from ethanedithiol, held by S–Ru bonds (ethanedithiol → C₂H₅S₂* + ½ H₂)", "molecules_in_the_cell": 5, "molecules_per_nm2": 3.2, "height_Å": 4.2, "bonds_to_the_face": {"S–Ru": {"for_each_molecule": 4.8, "mean_Å": 2.37}}, "share_of_the_face_hidden_from_above": 0.84, "widest_opening_from_above_Å": 1.9, "widest_opening_with_one_missing_Å": 4.2, "energy_of_adding_the_first_eV": {"r²SCAN+rVV10": -3.82, "rev-vdW-DF2": -3.45, "optB88-vdW": -3.25, "spread": "0.57 eV (15%)"}, "loss_by_heat": {"equation": "C₂H₅S₂* → C₂H₄ + HS* + S*", "doubts": ["Some of these results are doubtful; see the notes after them."], "reaction_energy_eV": {"r²SCAN+rVV10": -1.34, "rev-vdW-DF2": -1.4, "optB88-vdW": -1.56, "spread": "0.22 eV (16%)"}, "vibrations": "calculated and estimated", "log10_rate_of_crossing_its_top_per_molecule_per_second": {"r²SCAN+rVV10": [10.9, 11.4, 11.8], "rev-vdW-DF2": [12.2, 12.4, 12.6], "optB88-vdW": [12.6, 12.7, 12.8], "spread": [1.7, 1.3, 1.0]}, "notes_on_the_results": {"doubts": ["Bonds other than its own changed too, and the energies include that.", "In C₂H₅S₂* → C₂H₄ + HS* + S* nothing was followed to the gas. Its products lie where the path ended, which may be far above their lowest places. So the molecule may decompose nearly as fast as it crosses that top.", "Its molecules also rest on the face by a fully bonded N, O or S. Scissions at that atom weren't searched, so the layer may go far sooner than this."]}}}, "HfO₂": {"form": "a layer of C₂H₅S₂ from ethanedithiol, held by S–Hf bonds, in place of some of the face's OH (ethanedithiol + OH* → C₂H₅S₂* + H₂O)", "molecules_in_the_cell": 4, "molecules_per_nm2": 3.3, "height_Å": 2.9, "bonds_to_the_face": {"S–Hf": {"for_each_molecule": 2.0, "mean_Å": 2.66}}, "share_of_the_face_hidden_from_above": 0.84, "widest_opening_from_above_Å": 2.3, "widest_opening_with_one_missing_Å": 4.2, "face's_protons_left_in_the_cell": {"O–H": 5}, "energy_of_adding_the_first_eV": {"r²SCAN+rVV10": -0.24, "rev-vdW-DF2": -0.18, "optB88-vdW": -0.26, "HSE06-D3(BJ)": -0.46, "ωB97M-V": -0.26, "spread": "0.28 eV (117%)"}, "loss_by_heat": {"equation": "C₂H₅S₂* + H* → ethanedithiol", "doubts": ["Some of these results are doubtful; see the notes after them."], "note": "In r²SCAN+rVV10 its top is crossed far faster than this, and the rate is set by the escape of what leaves.", "reaction_energy_with_the_by_product_adsorbed_eV": {"r²SCAN+rVV10": 0.65, "rev-vdW-DF2": 0.56, "HSE06-D3(BJ)": 0.72, "ωB97M-V": 0.58}, "reaction_energy_with_the_by_product_in_the_gas_eV": {"r²SCAN+rVV10": 1.84, "rev-vdW-DF2": 1.61, "optB88-vdW": 1.76, "HSE06-D3(BJ)": 2.08, "ωB97M-V": 1.84, "spread": "0.47 eV (26%)"}, "vibrations": "calculated", "log10_rate_per_molecule_per_second": {"r²SCAN+rVV10": [-2.0, 1.8], "rev-vdW-DF2": [0.7, 4.0, 6.3], "optB88-vdW": [-1.0, 2.6, 5.1], "HSE06-D3(BJ)": [-5.0, -0.5, 2.4], "ωB97M-V": [-2.0, 1.9]}, "notes_on_the_results": {"doubts": ["The layer is crowded, in that its weakest molecule gains 0.5 eV less than a lone one in r²SCAN+rVV10. Any one molecule's loss can relieve that, so a fast loss may only thin the layer."]}}, "notes_on_the_results": {"doubts": ["At 200 °C, with the inhibitor at 100 Pa and what it gives off at 0.1 Pa, this layer's free energy is about 0.3 eV a cell above that of a layer of 3 molecules, by r²SCAN+rVV10 and a lone molecule's thermal terms. So it would fill only with more of the inhibitor, or less of that gas."]}}}, "precursor_on_a_full_layer": {"HfO₂": {"note": "These take the layer as given, though r²SCAN+rVV10 doesn't show it to stay at 250 or 350 °C.", "cell": "1.19 nm², with 133 atoms in the slab and its layer, 1×1 k-points and a cutoff of 540 eV", "not_searched": ["The clean face's reaction Hf(NMe₂)₄ → Hf(NMe₂)₃* + NMe₂* wasn't searched here."], "whole_molecule": {"held_by": "bonding of its Hf to an inhibitor's S", "shortest_distances_Å": {"its Hf to an inhibitor's S": 3.18}, "height_of_its_Hf_above_the_undisturbed_layer's_highest_heavy_atom_Å": 1.5, "bader_charge_of_the_bound_molecule_e": 0.0, "binding_energy_eV": {"r²SCAN+rVV10": -0.86, "optB88-vdW": -1.04, "HSE06-D3(BJ)": -0.91, "ωB97M-V": -1.01}, "vibrations": "estimated", "desorption": {"log10_rate_constant_per_second": {"r²SCAN+rVV10": [12.0, "at once", "at once"], "rev-vdW-DF2": ["at once", "at once", "at once"], "optB88-vdW": [9.7, 11.9, "at once"], "HSE06-D3(BJ)": [11.3, "at once", "at once"], "ωB97M-V": [10.2, 12.3, "at once"]}}}, "fastest_reaction_by_r²SCAN+rVV10_at_250_C": {"equation": "[C₂H₄S₂]H* + Hf(NMe₂)₄ → [C₂H₄S₂]Hf(NMe₂)₃* + HNMe₂, where the inhibitor's group is in square brackets", "sort": "an attack at the inhibitor's own S–H", "lengths_at_its_top_Å": {"S–H, parting": 1.51, "H–N, forming": 1.57, "Hf–S, forming": 2.95}, "reaction_energy_with_the_by_product_in_the_gas_eV": {"r²SCAN+rVV10": -0.9, "rev-vdW-DF2": -0.77, "optB88-vdW": -0.96, "HSE06-D3(BJ)": -1.03, "ωB97M-V": -0.93, "spread": "0.26 eV (29%)"}, "vibrations": "calculated and estimated", "log10_prefactor_per_second_at_250_C": 13.7}, "other_reactions": [{"equation": "Hf(NMe₂)₄ → HfC₈H₂₄N₄(H)*, with what it took from the face in brackets", "doubts": ["Some of these results are doubtful; see the notes after them."], "notes_on_the_results": {"doubts": ["At 250 °C its product mostly falls back.", "Other bonds changed too, or an inhibitor was pushed up, and the energies include that."]}}]}}, "precursor_on_a_layer_with_one_molecule_missing": {"Ru(0001)": {"note": "These take the layer as given, though r²SCAN+rVV10 doesn't show it to stay at 150 or 250 or 350 °C.", "cell": "1.57 nm², with 136 atoms in the slab and its layer, 2×2 k-points and a cutoff of 510 eV", "whole_molecule": {"held_by": "no bond or hydrogen bond, going by distances", "shortest_distances_Å": {"its H to an inhibitor's H": 2.04}, "height_of_its_Hf_above_the_undisturbed_layer's_highest_heavy_atom_Å": 2.5, "bader_charge_of_the_bound_molecule_e": -0.05, "binding_energy_eV": {"r²SCAN+rVV10": -1.14, "rev-vdW-DF2": -0.96, "optB88-vdW": -1.28, "spread": "0.32 eV (28%)"}, "vibrations": "estimated", "desorption": {"log10_prefactor_per_second_at_250_C": 19.1, "log10_rate_constant_per_second": {"r²SCAN+rVV10": [6.9, 9.2, 10.8], "rev-vdW-DF2": [9.0, 11.0, 12.3], "optB88-vdW": [5.2, 7.9, 9.6], "spread": [3.8, 3.1, 2.7]}}}, "fastest_reaction_by_r²SCAN+rVV10_at_250_C": {"equation": "[C₂H₄S₂]H* + Hf(NMe₂)₄ → [C₂H₄S₂]Hf(NMe₂)₃* + HNMe₂, where the inhibitor's group is in square brackets", "sort": "an attack at the inhibitor's own S–H", "lengths_at_its_top_Å": {"S–H, parting": 1.5, "H–N, forming": 1.57, "Hf–S, forming": 3.88}, "reaction_energy_with_the_by_product_in_the_gas_eV": {"r²SCAN+rVV10": -1.47, "rev-vdW-DF2": -1.28, "optB88-vdW": -1.53, "spread": "0.25 eV (17%)"}, "vibrations": "estimated", "log10_prefactor_per_second_at_250_C": 10.9}, "other_reactions": [{"equation": "Hf(NMe₂)₄ → C₈H₂₃HfN₄* + H*, by C–H scission", "r²SCAN+rVV10": {"reaction_energy_eV": -1.2}}, {"equation": "Hf(NMe₂)₄ → Hf(NMe₂)₃* + NMe₂*", "doubts": ["Some of these results are doubtful; see the notes after them."], "r²SCAN+rVV10": {"reaction_energy_eV": -0.45}, "notes_on_the_results": {"doubts": ["At 250 °C its product mostly falls back.", "Its saddle wasn't followed down to the reactants and the products.", "The search moved inhibitors by up to 2.4 Å across the face, and the energies include that. No barrier to those moves was calculated, so the layer may block more than this shows."]}}]}, "HfO₂": {"note": "These take the layer as given, though r²SCAN+rVV10 doesn't show it to stay at 250 or 350 °C.", "cell": "1.19 nm², with 126 atoms in the slab and its layer, 1×1 k-points and a cutoff of 540 eV", "not_searched": ["The clean face's reaction Hf(NMe₂)₄ → Hf(NMe₂)₃* + NMe₂* wasn't searched here."], "whole_molecule": "No adsorbed state in which it stays whole is given.", "other_reactions": [{"equation": "[C₂H₄S₂]H* + Hf(NMe₂)₄ → [C₂H₄S₂]Hf(NMe₂)₃* + HNMe₂, where the inhibitor's group is in square brackets", "r²SCAN+rVV10": {"reaction_energy_with_the_by_product_in_the_gas_eV": -0.79}}, {"equation": "Hf(NMe₂)₄ → its products* (H–N formed)", "doubts": ["Some of these results are doubtful; see the notes after them."], "r²SCAN+rVV10": {"reaction_energy_eV": -1.75}, "notes_on_the_results": {"doubts": ["No barrier was found.", "At 250 °C its product mostly falls back.", "That nothing hinders its way from the gas is the learned potential's finding alone.", "Other bonds changed too, or an inhibitor was pushed up, and the energies include that."]}}], "notes_on_the_results": {"doubts": ["No sound bound state of the whole precursor was found, but a pose reacted as DFT relaxed it."]}}}, "comparison": {"about": "These are calculated steps on ideal slabs, and no forecast of whether or where a film grows, even where the methods agree. A rule that we built on such steps called 22 of 50 published cases of selective deposition rightly (44%), where always saying “no selectivity” gets 25. What follows comes from the same states as the rates above. The precursor's uptake is how often an empty site gains it for at least a second. Where the bound molecule stays that long, every collision is assumed to count, less any that a calculated saddle before that state turns back. Otherwise it's the collisions times the chance of its likeliest reaction that leaves its central atom there. It has a range where a product can fall back or carry that atom off, or where the whole molecule, if it ignored its neighbours, would fill most sites but leaves within a second, as the further step that uses that state up takes a second or no time. Where r²SCAN+rVV10 has a by-product leave within that second, its calculated exit is the further step, and gives no range. By our own criterion the inhibitor stays where a lone molecule takes the layer's form within 100 s at 100 Pa, and then can't return to the gas within a second. A form that loses an H to a metal, or an acidic one to a bare metallic nitride's N or a metal's adsorbed O (whose hop to the metal is assumed), stays instead unless it's over 0.2 eV uphill in free energy, with that H adsorbed or gone as H₂ at 0.1 Pa, and always where we lack the H's energy. The layer is then taken to be complete, unless heat removes one of its molecules, or takes one over the top of a scission on a metal (other than a β hydrogen's), within a second, which may only thin it, and the precursor then has no rate. Nor has it where a form that wouldn't last crosses such a top, or loses one of two fragments other than H, sooner than it returns to the gas. Otherwise, where no form stays the surface is taken to be clean, though a few molecules may still break there, and where only another form does, whose layer wasn't calculated, the precursor has no rate. A layer is full by our own cut-off on what a further molecule gains, and a missing molecule's site is as it was before the inhibitor came. Further bonds, cross-links and reactions of a molecule's leftover ligands are left out, and only a few sorts of loss were searched. A form that has given off a by-product is assumed not to return, though on a hydroxylated oxide it might, by taking a neighbouring OH's proton.", "the_inhibitor's_fate": {"Ru(0001)": {"note": "These leave out a possible way of decomposing, which wasn't searched.", "r²SCAN+rVV10": ["thins or decomposes", "thins or decomposes", "thins or decomposes"], "rev-vdW-DF2": ["thins or decomposes", "thins or decomposes", "thins or decomposes"], "optB88-vdW": ["thins or decomposes", "thins or decomposes", "thins or decomposes"]}, "HfO₂": {"rev-vdW-DF2": ["thins or decomposes", "thins or decomposes", "thins or decomposes"], "optB88-vdW": ["stays", "thins or decomposes", "thins or decomposes"], "ωB97M-V": ["stays but may not fill its layer", "thins or decomposes", "thins or decomposes"]}}, "log10_of_the_precursor's_uptake_on_Ru(0001)_over_that_on_HfO₂": {"without the inhibitor": {"r²SCAN+rVV10": [0.0, 0.0, 0.0], "rev-vdW-DF2": [0.0, 0.0, 0.2], "optB88-vdW": [0.0, 0.0, 0.0], "spread": [0.0, 0.0, 0.2]}}, "at_250_C": {"the inhibitor": "By r²SCAN+rVV10, on Ru(0001) the inhibitor thins or decomposes, and on HfO₂ it thins or decomposes. On Ru(0001) heat breaks up a better-held molecule of the layer in very roughly 10^-11 s (C₂H₅S₂* → C₂H₄ + HS* + S*, -1.3 eV), though its fragments may rejoin. What that leaves can differ from the calculated gap. On HfO₂ heat removes a better-held molecule of the layer in about 10^-2 s (C₂H₅S₂* + H* → ethanedithiol, +1.8 eV), which may only thin it, as it's crowded. What that leaves can differ from the calculated gap. By HSE06-D3(BJ), on HfO₂ it stays.", "without the inhibitor": "By r²SCAN+rVV10, on Ru(0001) the precursor binds by 4.0 eV and stays, and is assumed to be taken up at every collision, which is an upper limit, as any barrier on its way in is left out. On HfO₂ the precursor is taken up by reacting (O–H* + Hf(NMe₂)₄ → O–Hf(NMe₂)₃* + HNMe₂), at about 10^4 s⁻¹. Its calculated uptake is within tenfold on the two by all 3 methods. It's over 1 s⁻¹ on both by all 3 methods."}}, "run_times": {"about": "Measured hours of all the calculations that this pair draws on, most of which other records share. A card is a GPU.", "programs": ["dft", "dft", "PET-MAD-S 1.6.0", "simple-dftd3 1.7"], "r²SCAN+rVV10": {"core_hours": 1659.63}, "rev-vdW-DF2": {"core_hours": 252.5}, "optB88-vdW": {"core_hours": 285.5}, "HSE06-D3(BJ)": {"core_hours": 220.31, "card_hours": 0.08}, "ωB97M-V": {"core_hours": 480.72, "card_hours": 0.17}, "searches, and other runs": {"core_hours": 729.93, "card_hours": 0.4}}}